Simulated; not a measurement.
{"material": "amorphous Si₆₇H₃₃ at 1.836 g/cm³", "nominal_atomic_percent": {"H": 33.0, "Si": 67.0}, "how_its_cells_were_made": "Learned potentials (NEPs) cooled 6 melts of about 129 atoms (starting temperature 2100 to 2400 K) at 4.7 to 21 K/ps, at the stated density. Of several coolings of each, the amorphous one of lowest energy was annealed by the learned potential PET-MAD. The amorphous ones were 6 from NEP89. VASP, in r²SCAN+rVV10 without spin, then relaxed each glass's atoms at 0 K. Springs hindered gas molecules from forming while it was hot. The density is an input. So fast a quench leaves far more dangling bonds than a real film has, and the composition may really crystallise or unmix.", "caution": "Some of these results are doubtful; see the notes after them.", "remarks": ["Some of these results are doubtful; see the notes after them."], "cell": "Number 3 of 4. One cell's values scatter about the glass's.", "atoms_in_the_cell": {"H": 44, "Si": 88}, "structure": {"method": "A learned potential's quench, last relaxed in r²SCAN+rVV10 by our DFT code.", "cubic_cell_side_angstrom": 13.153, "positions_angstrom": {"H": [[2.02, 8.2, 12.57], [6.21, 2.05, 12.01], [0.76, 12.37, 7.47], [7.3, 8.18, 6.01], [7.59, 11.61, 1.24], [2.21, 10.12, 8.06], [3.53, 8.34, 1.29], [0.28, 9.06, 5.08], [3.03, 8.26, 3.74], [1.35, 12.86, 13.1], [6.71, 10.72, 12.09], [9.87, 11.17, 4.01], [0.22, 8.44, 2.89], [9.15, 10.08, 2.16], [3.75, 11.66, 5.63], [10.36, 6.09, 1.52], [7.92, 9.97, 4.97], [1.16, 7.64, 10.2], [5.41, 9.65, 7.01], [8.43, 12.23, 8.78], [6.06, 9.75, 1.83], [9.23, 9.62, 6.58], [12.59, 7.69, 11.66], [10.63, 6.43, 12.16], [11.37, 12.4, 7.56], [5.06, 7.27, 6.91], [9.22, 4.51, 3.03], [8.98, 10.54, 12.59], [12.6, 6.92, 1.2], [8.15, 8.24, 2.19], [0.95, 9.83, 10.54], [2.44, 10.7, 2.13], [8.49, 9.09, 10.66], [8.14, 5.83, 2.1], [7.8, 8.16, 8.57], [10.27, 7.37, 3.33], [7.61, 10.19, 7.83], [2.15, 10.75, 4.51], [10.57, 8.74, 12.58], [5.66, 7.73, 12.42], [10.43, 10.28, 9.17], [6.83, 6.11, 8.14], [3.41, 11.33, 12.63], [4.83, 10.29, 9.58]], "Si": [[4.34, 12.45, 13.01], [2.44, 2.28, 11.01], [3.49, 5.53, 9.73], [11.15, 10.89, 4.72], [12.1, 0.95, 11.39], [12.86, 3.58, 9.04], [2.4, 8.76, 7.47], [12.0, 2.84, 12.71], [3.69, 13.01, 8.51], [3.02, 4.01, 7.93], [10.53, 3.64, 9.23], [6.49, 1.31, 1.81], [0.59, 7.21, 2.12], [5.91, 3.04, 9.29], [4.89, 12.59, 2.12], [7.74, 6.06, 10.95], [10.13, 13.07, 1.75], [8.16, 0.39, 11.63], [12.66, 1.07, 5.18], [0.35, 2.88, 6.37], [7.65, 5.41, 7.11], [9.75, 3.33, 0.08], [1.96, 7.12, 9.07], [7.28, 11.14, 4.31], [4.29, 3.72, 5.97], [10.24, 4.67, 1.95], [2.14, 4.55, 11.49], [1.33, 12.65, 8.82], [13.04, 2.21, 1.6], [6.63, 6.7, 12.91], [12.64, 11.38, 2.93], [4.09, 1.56, 4.93], [2.23, 2.07, 1.73], [9.73, 1.56, 6.16], [9.88, 7.15, 4.76], [1.01, 5.21, 7.92], [10.2, 0.05, 10.35], [9.02, 4.04, 11.08], [2.98, 0.42, 3.18], [7.59, 6.9, 5.3], [11.09, 11.04, 10.27], [4.44, 8.58, 4.15], [3.8, 2.1, 9.15], [0.31, 11.17, 10.41], [10.78, 7.22, 9.1], [2.44, 7.53, 0.68], [11.75, 6.56, 11.18], [5.85, 6.71, 3.69], [11.32, 3.19, 5.17], [4.41, 12.84, 6.27], [7.32, 7.04, 1.91], [10.42, 10.21, 12.4], [10.5, 9.06, 6.04], [3.38, 1.45, 12.92], [8.57, 11.45, 2.37], [5.38, 11.68, 9.52], [0.56, 1.51, 9.81], [5.47, 10.43, 3.03], [6.43, 3.4, 7.02], [3.1, 5.3, 0.36], [2.83, 4.25, 2.49], [6.26, 12.09, 11.66], [11.11, 12.77, 6.14], [4.84, 4.54, 3.83], [5.45, 2.51, 0.06], [11.13, 5.45, 5.83], [0.11, 12.37, 12.44], [0.3, 5.9, 5.78], [6.73, 12.65, 6.05], [0.87, 5.28, 3.5], [5.27, 4.81, 12.84], [7.87, 2.16, 10.12], [8.64, 7.9, 9.77], [7.42, 1.73, 5.68], [4.5, 8.59, 6.49], [9.94, 5.4, 7.84], [0.5, 8.2, 6.28], [12.96, 4.55, 11.27], [7.26, 11.61, 8.08], [5.64, 5.04, 10.5], [11.67, 11.52, 0.76], [11.99, 8.8, 7.81], [12.07, 0.51, 2.93], [9.61, 1.61, 8.6], [6.07, 2.41, 3.82], [8.63, 1.3, 0.63], [12.17, 3.86, 3.0], [1.81, 11.46, 3.25]]}}, "density": {"method": "It's an input.", "g_per_cm3": 1.84}, "pressure": {"method": "The static pressure at that density, in r²SCAN+rVV10 by our DFT code.", "known_error": "It was within 1.5 GPa of VASP's in 19 films. It depends on the quench, and isn't a prediction of a deposited film's stress.", "gpa": -0.2}, "thermal_conductivity": {"method": "Calculated by the harmonic theory of Allen and Feldman, in r²SCAN+rVV10 without spin, by our plane-wave PAW DFT code. That relaxed the cell's atoms again at its volume, to 0.003 eV/Å, and found its force constants by perturbation theory, at 500 eV and the k-point (¼, ¼, ¼). They were interpolated to 4×4×4 wavevectors. The long-ranged forces of the Born charges are left out in this cell, where the filled and empty levels at that k-point, which may be a defect's, lie within 0.5 eV, and the levels there are smeared by 0.05 eV. A mode's diffusivity sums its couplings to the others by the heat flux, and we gave that sum's delta function a Gaussian's standard deviation of 1.1 meV, which is four spacings of the lower half of the modes. The modes have Bose–Einstein statistics, and the structure is frozen at every temperature. Anharmonicity, the long free paths of sound waves, any electrons' heat and a film's interfaces are left out.", "known_error": "It failed its check, and can read far too low. For 17 films of silicon nitride, silicon and carbon at room temperature, it gave a median 0.7 of the measured value, and 0.4 to 1.0 for eight in ten. It told them apart no better than one constant does. Hydrogenated silicon came out at a third of the measured value, and a bulk diamond-like carbon at under a tenth. Three carbon films read 0.8 to 1.5 at room temperature, and 0.4 to 0.9 at 100 K.", "at_300_k_w_per_m_k": 0.449, "along_x_y_and_z_at_300_k_w_per_m_k": [0.542, 0.29, 0.514], "by_temperature_w_per_m_k": {"100 K": 0.282, "150 K": 0.357, "200 K": 0.402, "250 K": 0.431, "300 K": 0.449, "400 K": 0.47, "500 K": 0.481, "600 K": 0.487}}, "notes_on_the_results": {"caution": ["Some or all of this glass's cells have partly unmixed, into domains about as wide as a cell. So the values can depend on the cell's size, and needn't be a uniform glass's."], "remarks": ["At this density 2 of the 6 melts ended with a large hole, or with no network that runs through the cell in all three directions, and are left out."]}, "run_times": ["r²SCAN+rVV10 relaxation, perturbation theory and Allen–Feldman sums in our DFT code (132 atoms): 2,258 s on 16 vCPUs (AMD EPYC)."]}